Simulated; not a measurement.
{"formula": "Bi2WO6", "space_group": "Pca2_1", "property": "relaxed structure and ground state", "method": {"name": "rVV10", "program": "VASP 6.6.1", "in_general": "The crystal is relaxed with density functional theory in VASP, a plane-wave PAW code, using rVV10, a nonlocal van der Waals functional, with spin. DFT starts from a learned potential's guess (PET-MAD or PET-OMat) where that lies near the starting structure, and from the starting structure too where the guess goes far. A few collinear magnetic orders are tried wherever a moment survives, and the relaxation keeps the starting symmetry unless such an order lowers it. All this is at 0 K, for perfectly ordered crystals, without zero-point energy, spin–orbit coupling or a Hubbard U. VASP gives the energies, forces and stresses, and our own optimiser moves the atoms and the cell, with the stress corrected for the finite cutoff.", "caveats": ["Spin–orbit coupling, which is left out, may narrow this gap. In our tests on 266 insulators with bismuth, pooled over methods from PBE and r²SCAN to hybrids and G₀W₀, it took 0.45 eV off the gap in the median, and up to 1.7."]}, "values": {"volume_Å3_per_atom": 14.24, "density_g_per_cm3": 9.04, "formation_energy_eV_per_atom": -1.898, "band_gap_eV": 2.1, "least_direct_gap_eV": 2.1, "magnetic_order": "none"}, "structure": {"cell": {"a": 5.538, "b": 16.717, "c": 5.537}, "sites": [["Bi", "4a", 0.0192, 0.0773, 0], ["Bi", "4a", 0.0204, 0.5774, 0.4841], ["W", "4a", -0.0057, 0.7503, 0.0113], ["O", "4a", 0.069, 0.1419, 0.5951], ["O", "4a", 0.0776, 0.6429, 0.0764], ["O", "4a", 0.2009, 0.7703, 0.7622], ["O", "4a", 0.2172, 0.2698, 0.8417], ["O", "4a", 0.2427, 0.9983, 0.276], ["O", "4a", 0.2428, 0.4983, 0.7591]], "relaxed_in": "rVV10", "starting_structure": "a measured one from the Crystallography Open Database", "before_relaxation": {"space_group": "Pca2_1", "cell": {"a": 5.434, "b": 16.432, "c": 5.456}, "sites": [["Bi", "4a", 0.0141, 0.0747, 0], ["Bi", "4a", 0.0261, 0.5803, 0.488], ["W", "4a", 0.0016, 0.7512, 0.015], ["O", "4a", 0.045, 0.1388, 0.595], ["O", "4a", 0.071, 0.6435, 0.078], ["O", "4a", 0.205, 0.7651, 0.771], ["O", "4a", 0.212, 0.265, 0.848], ["O", "4a", 0.238, 0.999, 0.282], ["O", "4a", 0.241, 0.5032, 0.773]]}}, "measured": ["Measured at 296 K: a = 5.434 Å, b = 16.432 Å and c = 5.456 Å (Okudera et al., Acta Crystallographica B, 2018; COD 2108252). The relaxed volume is 5.2% larger. In the measured cell, the relaxed fractional coordinates put every atom within 0.15 Å of its measured place."], "notes_on_the_results": {"notes": ["Relaxed Bi₂WO₆: space group Pca2_1, 36 atoms in the primitive cell, 14.24 Å³ per atom, 9.04 g/cm³", "Neighbours: Bi1 has 6 O at 2.24 to 2.58 Å. Bi2 has 7 O (6 at 2.24 to 2.53 and 1 at 2.98 Å) [2 more O at 3.47 to 3.53 Å]. W has 6 O (4 at 1.82 to 1.89 and 2 at 2.20 to 2.21 Å) [WO₆ octahedron, uneven bonds, angles 80 to 100°]. O1 and O2 have 1 W at 1.89 Å and 2 Bi at 2.50 to 2.58 Å. O3 has 2 W at 1.82 and 2.21 Å (158° apart). O4 has 2 W at 1.83 and 2.20 Å (148° apart) and 1 Bi at 2.98 Å. O5 and O6 have 4 Bi at 2.24 to 2.51 Å. The shortest Bi–Bi distance is 3.76 Å, W–W 3.87 Å and Bi–W 3.90 Å.", "DFT ends in this structure both from the starting structure and from a learned potential's guess.", "Formation energy: −1.898 eV per atom, from rhombohedral Bi (space group R-3m), bcc W (space group Im-3m) and O₂ molecules.", "Magnetism: no moments survive from a start with parallel spins.", "Band gap (rVV10): 2.10 eV, direct, at Γ. Spin–orbit coupling, which is left out, may narrow this gap. In our tests on 266 insulators with bismuth, pooled over methods from PBE and r²SCAN to hybrids and G₀W₀, it took 0.45 eV off the gap in the median, and up to 1.7."]}, "run_times": {"this_calculation": ["The learned potential PET-MAD, first guess at the structure, which DFT may not use (36 atoms): 10 s on 4 vCPUs (AMD EPYC).", "VASP, rVV10 single point, 3 runs (36 atoms): from 9.1 min (36 k-points) to 13 min (12 k-points, spin-polarised, light settings) on 32 vCPUs (AMD EPYC), summing to 32 min.", "The learned potential PET-OMat, finite-difference Hessian to precondition DFT's relaxation, 2 runs (36 atoms): 14 to 18 s each on 4 vCPUs (AMD EPYC).", "VASP, rVV10 relaxation, 2 runs (36 atoms): 18 min (9 k-points, 8 steps) and 23 min (12 k-points, 7 steps) on 32 vCPUs (AMD EPYC).", "VASP, rVV10 single point with band energies (36 atoms, 18 k-points, bands at 46 k-points): 30 min on 32 vCPUs (AMD EPYC).", "Together these used 56 vCPU-hours."]}}